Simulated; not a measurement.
{"formula": "Sr5LaMg6", "space_group": "Immm", "property": "Bader charges", "method": {"name": "r²SCAN, with Bader's analysis of the density", "program": "our DFT code", "known_error": "In our tests on over 100 crystals, our DFT code's and VASP's mean charges of an element differed by 0.01 e in the median, and by about 0.3 e at most, in perchlorates, where our DFT code's match a calculation with all the electrons."}, "notes": ["Sites are numbered by element in the order of the structure's list, and are given only where an element's atoms differ by 0.05 e or more.", "A Bader charge is not an oxidation state: in a salt it's usually smaller, and in an alloy it also counts how the atoms share the space.", "Our own script averages the atoms' charges, and gives any maximum of the density on a bond between two like atoms of a non-metal or metalloid to those atoms.", "Electrons between the atoms, as in an electride, count as an atom's unless the density has a maximum there."], "values": {"mean_charges_e": {"Sr": 1.14, "La": 0.6, "Mg": -1.05}, "charges_of_unlike_sites_e": {"Mg1": -0.96, "Mg2": -1.09}, "mean_basin_volumes_Å3": {"Sr": 25.4, "La": 36.7, "Mg": 44.6}}, "structure": {"cell": {"a": 5.901, "b": 8.275, "c": 17.678}, "sites": [["Sr", "2a", 0, 0, 0], ["Sr", "4i", 0, 0, 0.3296], ["Sr", "4j", 0.5, 0, 0.1637], ["La", "2d", 0.5, 0, 0.5], ["Mg", "4h", 0, 0.2297, 0.5], ["Mg", "8l", 0, 0.2626, 0.1625]], "relaxed_in": "r²SCAN", "starting_structure": "a calculated one from the Alexandria database"}, "ground_state": {"method": "r²SCAN", "program": "our DFT code", "energy_above_hull_meV_per_atom": 41, "magnetic_order": "none"}, "run_times": {"this_property": ["Our DFT code, r²SCAN single point with Bader charges (12 atoms, 192 k-points): 44 s on 4 vCPUs (AMD EPYC)."]}}